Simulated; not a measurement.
{"molecule": "ZrMe2", "what": "The cross section and rate for the ionisation of dimethylzirconium by electrons, with its polarisability, in the gas", "formula": "C2H6Zr", "ligands": {"Me": "methyl"}, "about": "Each species is calculated as one molecule in vacuum, in its lowest form found. Molecules are chosen to fill series, and some have never been made.", "series": ["The ions of MMe2, in the gas", "The ions of ZrMeX, in the gas", "The ions of ZrX2, in the gas", "The ions of ZrCpₙMe2, in the gas", "The ions of ZrCp₂₋ₙMeₙ, in the gas", "The ions of Zr(MeCp)₂₋ₙMeₙ, in the gas", "The ions of ZrMeₙ, in the gas", "The ions of ZrMe₂₋ₙFₙ, in the gas", "The ions of ZrMe₂₋ₙClₙ, in the gas", "The ions of ZrMe₂₋ₙ(OMe)ₙ, in the gas"], "method": {"structure": "The lowest form found of the neutral, a triplet, from starts that the learned potential OrbMol-v2 proposed. It was relaxed in ωB97X-D3(BJ), in PySCF.", "cross_section": "The binary-encounter-Bethe (BEB) model of Kim and Rudd (Phys. Rev. A 50, 3954), a formula with no fitted constant, on the binding and kinetic energies of Hartree–Fock orbitals from PySCF 2.15.1. Those are in def2-TZVP. The level with the largest share (98%) of the orbital that ωB97X-D3(BJ)'s ion lacks is moved to ωB97M-V's vertical ionisation energy, as is any that lies above that, and the others keep Hartree–Fock's energies, which are often too deep. The rates depend strongly on those levels, so they're rougher than the peak. It's the total over all the ions that a collision gives, but leaves out excitation followed by autoionisation. Orbitals of like energies are listed together. Atoms beyond Ne have that basis uncontracted, and SBKJC core potentials, after Huo and Kim (Chem. Phys. Lett. 319, 576). Ionisation from those cores is left out.", "on_G₀W₀'s_levels": "The same sum, on ωB97X-D3(BJ)'s orbitals in that basis, with their binding energies from PySCF's G₀W₀ (density-fitted, by analytic continuation), and with no level moved. Each estimates a band of the photoelectron spectrum, without spin–orbit coupling, though beyond about 20 eV a real band often breaks up into satellites. Levels that DFT puts deeper than 40 eV only keep DFT's energies, and are marked so. A level's make-up is Löwdin's, in the free atoms' orbitals. Each spin has levels of its own, which only roughly stand for the ion's multiplets.", "dipole_and_polarisability": "ωB97M-V without its VV10 term, in PySCF, with all electrons in x2c-TZVPPall and diffuse functions. The polarisability is the electronic part alone, from the dipole in small static fields."}, "checks_against_measurements": ["On 1 measured peak cross section of a transition metal's compound, BEB on Hartree–Fock's levels is off by 0.30 Å² (2.0%), but that is too few to judge. BEB on G₀W₀'s levels is off by 9.7%.", "The rates, and the cross sections away from the peak, aren't checked.", "On 23 measured first photoelectron bands of transition metals' compounds (mostly closed shells), G₀W₀ is off by a mean of 0.25 eV (2.6%) and at most 0.7 eV, which passes the limit of 5% that was set beforehand. Their deeper levels aren't checked.", "On 16 measured polarisabilities (of hydrides, halides, three metallocenes and OsO4), ωB97M-V is off by a mean of 0.31 Å³ (3.6%), which passes the limit of 6% that was set beforehand, as do its trends. It had no case like this one, so this counts as unchecked."], "doubts": ["Some of these results are doubtful; see the notes after them."], "vertical_ionisation_energy_eV": {"ωB97M-V": 6.28, "PBE0-D3(BJ)": 6.37, "r²SCAN-D4": 6.39, "B2GP-PLYP-D3(BJ)": 6.3, "CCSD(T)": 6.34}, "Hartree–Fock_orbitals_[binding_eV,kinetic_eV,electrons]": [[6.8, 16.4, 1], [8.1, 35.6, 1, "moved to the ionisation energy"], [10.0, 32.7, 2], [10.5, 29.3, 2], [14.3, 24.6, 8], [24.3, 32.9, 4], [39.2, 41.6, 2], [39.9, 40.3, 1], [41.3, 40.5, 3], [67.0, 27.8, 1], [68.4, 27.5, 1], [304.0, 435.9, 4]], "BEB_cross_section_Å²": {"8 eV": 0.639, "10 eV": 1.46, "12 eV": 2.56, "15 eV": 4.17, "20 eV": 7.01, "30 eV": 10.3, "50 eV": 12.4, "70 eV": 12.5, "100 eV": 11.8, "200 eV": 8.98, "500 eV": 5.12, "1000 eV": 3.07}, "its_peak": {"eV": 62, "Å²": 12.6}, "BEB_rate_coefficient_for_Maxwellian_electrons_m³_per_s": {"kT = 2 eV": {"value": 1.7e-15, "with_the_methods'_highest_and_lowest_ionisation_energies": [1.7e-15, 1.7e-15]}, "kT = 3 eV": {"value": 7.8e-15, "with_the_methods'_highest_and_lowest_ionisation_energies": [7.6e-15, 7.8e-15]}, "kT = 5 eV": {"value": 3.2e-14, "with_the_methods'_highest_and_lowest_ionisation_energies": [3.1e-14, 3.2e-14]}, "kT = 10 eV": {"value": 1.2e-13, "with_the_methods'_highest_and_lowest_ionisation_energies": [1.2e-13, 1.2e-13]}}, "on_G₀W₀'s_levels": {"G₀W₀_levels_[binding_eV,kinetic_eV,electrons,make-up]": [[6.5, 18.8, 1, "54% Zr 5s, 40% Zr 4d"], [6.5, 35.0, 1, "94% Zr 4d"], [9.2, 33.9, 2, "67% C 2p, 22% Zr 4d"], [9.7, 29.8, 2, "70% C 2p"], [13.5, 25.2, 8, "57% C 2p, 38% H 1s"], [21.2, 33.7, 4, "50% C 2s, 41% H 1s"], [35.4, 40.9, 3, "98% Zr 4p"], [36.4, 40.6, 3, "98% Zr 4p"], [59.7, 27.8, 2, "97% Zr 4s", "DFT's"], [278.2, 435.5, 4, "99% C 1s", "DFT's"]], "BEB_cross_section_Å²": {"8 eV": 0.639, "10 eV": 1.61, "12 eV": 2.88, "15 eV": 4.84, "20 eV": 7.87, "30 eV": 11.4, "50 eV": 13.7, "70 eV": 13.7, "100 eV": 12.9, "200 eV": 9.78, "500 eV": 5.55, "1000 eV": 3.32}, "its_peak": {"eV": 61, "Å²": 13.8}, "BEB_rate_coefficient_for_Maxwellian_electrons_m³_per_s": {"kT = 2 eV": 1.9e-15, "kT = 3 eV": 8.6e-15, "kT = 5 eV": 3.5e-14, "kT = 10 eV": 1.3e-13}, "agreement": "Its first level, at 6.50 eV, is 3% above ωB97M-V's vertical ionisation energy. Its peak is 10% above that on Hartree–Fock's levels, and its rate at kT = 3 eV is 11% above theirs."}, "in_ωB97M-V": {"dipole_moment_D": 1.49, "mean_polarisability_Å³": 16.7}, "atoms_in_ωB97X-D3(BJ)_Å": "Zr 0.000 0.000 0.000; C -1.147 1.370 1.305; H -0.881 2.428 1.208; H -1.007 1.084 2.359; H -2.221 1.274 1.084; C 1.495 0.832 -1.402; H 1.224 0.564 -2.435; H 1.604 1.921 -1.359; H 2.483 0.389 -1.202", "notes_on_the_results": {"doubts": ["The singlet of ZrMe2 lies too close to its triplet to be sure of its spin."]}, "run_times": ["ωB97X-D3(BJ) relaxations of a neutral species, with its vibrations, and its single points in four functionals and with spin–orbit coupling, and its ions at that structure, its Hartree–Fock orbitals and its dipole in small fields, in PySCF (9 atoms): 892 s on 4 vCPUs (AMD EPYC).", "ωB97X-D3(BJ) single points of a neutral and its cation, with the neutral's Hartree–Fock orbitals and G0W0 levels, in PySCF (9 atoms): 28 s on 4 vCPUs (Intel Xeon)."]}